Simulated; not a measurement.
{"formula": "Rb2CaThSe4", "space_group": "P2/m", "property": "effective masses", "method": {"name": "r²SCAN+rVV10 without spin–orbit coupling or phonons, as the bare bands' conductivity masses, averaged over each edge's carriers at 300 K", "program": "The DFT code and BoltzTraP2 26.3.1", "known_error": "We have no test on the bands of thorium, whose masses depend strongly on the functional."}, "notes": ["A carrier's mass is the harmonic mean over directions.", "The distance to the next band is the least at one k-point, among the states within 0.1 eV of the edge.", "In reality an actinide's 5f bands are much changed by spin–orbit coupling and by correlation, which are left out, so the figures for any edge that is made of them are only a rough guide.", "Coordinates of k are in the reciprocal axes of the conventional cell.", "The remaining notes are on the crystal's structure and ground state.", "The gap in r²SCAN+rVV10 is typically 20 to 30% too narrow, by our tests."], "caution": "Some of these results are doubtful; see the notes after them.", "values": {"electron_mass_mₑ": 0.79, "electron_masses_by_direction_mₑ": {"along b": 0.51, "along [101]": 0.64, "at 6° from [10−1]": 3.5}, "electron_density_of_states_mass_mₑ": 0.98, "effective_density_of_conduction_states_at_300_K_per_cm3": 2.4e+19, "conduction_bottom_at": "Γ", "distance_to_the_next_conduction_band_eV": 0.85, "hole_mass_mₑ": 1.4, "hole_masses_by_direction_mₑ": {"at 19° from [101]": 0.99, "along b": 1.2, "at 12° from [10−1]": 3.6}, "hole_density_of_states_mass_mₑ": 1.9, "effective_density_of_valence_states_at_300_K_per_cm3": 6.6e+19, "valence_top_at": "zone-boundary point k = (0.5, 0, −0.5)", "distance_to_the_next_valence_band_eV": 0.0}, "structure": {"cell": {"a": 7.443, "b": 4.361, "c": 8.273, "beta": 107.65}, "sites": [["Rb", "1a", 0, 0, 0], ["Rb", "1e", 0.5, 0.5, 0], ["Ca", "1f", 0, 0.5, 0.5], ["Th", "1g", 0.5, 0, 0.5], ["Se", "2m", 0.2425, 0, 0.6996], ["Se", "2n", 0.2722, 0.5, 0.2979]], "relaxed_in": "r²SCAN+rVV10", "starting_structure": "a calculated one from the Alexandria database"}, "ground_state": {"method": "r²SCAN+rVV10", "program": "dft", "energy_above_hull_meV_per_atom": 3, "magnetic_order": "none"}, "notes_on_the_results": {"notes": ["With spin–orbit coupling the valence top is at Γ, so the holes' masses may differ from these."]}, "run_times": {"this_property": ["r²SCAN+rVV10 single point with band energies, 2 runs (8 atoms, 36 k-points): 26 s (bands at 64 k-points) and 27 s (bands at 48 k-points) on 4 vCPUs (Intel Xeon).", "r²SCAN+rVV10 single point with band energies, 4 runs (8 atoms, 36 k-points): from 8 s to 28 s (both of those: bands at 320 k-points) on 16 vCPUs, summing to 64 s.", "BoltzTraP2, band interpolation and Boltzmann transport (8 atoms, 6 bands, 623 irreducible k-points): 33 s on 4 vCPUs (AMD EPYC).", "Together these used 23 vCPU-minutes."]}}